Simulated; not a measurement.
{"formula": "NiSb3", "space_group": "Im-3", "property": "plasma frequency and Fermi velocity", "method": {"name": "r²SCAN", "program": "The DFT code and BoltzTraP2 26.3.1", "known_error": "In our tests on 28 metals, its plasma frequencies missed the measured ones by 13% in the median and were mostly too high, most of all in the magnets Fe and FeSn, at 1.7 and 2.6 times the measured."}, "notes": ["BoltzTraP2 interpolated the bands from 533 irreducible k-points. The sums over the Fermi surface are at 300 K, without spin–orbit coupling. The plasma frequency is Drude's, unscreened. All electrons are taken to have one mean free path λ, which isn't calculated. Correlations that make electrons heavier are left out."], "structure": {"cell": {"a": 9.187}, "sites": [["Ni", "8c", 0.25, 0.25, 0.25], ["Sb", "24g", 0, 0.1585, 0.3373]], "relaxed_in": "r²SCAN", "starting_structure": "a calculated one from the Materials Project"}, "values": {"plasma_frequency_eV": 3.81, "rms_fermi_velocity_1e5_m_per_s": 4.79, "resistivity_times_mean_free_path_1e-16_ohm_m2": 17.4}, "ground_state": {"method": "r²SCAN", "program": "dft", "energy_above_hull_meV_per_atom": 15, "magnetic_order": "none"}, "run_times": {"this_property": ["r²SCAN single point with band energies (16 atoms, 5×5×5 k-mesh, bands at 18 k-points): 20 s on 4 vCPUs (AMD EPYC).", "r²SCAN single point with band energies, 8 runs (16 atoms, 5×5×5 k-mesh): from 9 s (bands at 37 k-points) to 54 s (bands at 533 k-points) on 16 vCPUs (AMD EPYC), summing to 3.9 min.", "BoltzTraP2, band interpolation and Boltzmann transport, 5 runs (16 atoms, 6 bands): from 4 s (18 irreducible k-points) to 8 s (533 irreducible k-points) on 4 vCPUs (AMD EPYC), summing to 30 s.", "Together these used 66 vCPU-minutes."]}}